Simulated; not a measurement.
{"formula": "Sr4RhAu", "space_group": "P4/mmm", "property": "optical response and colour of a metal", "method": {"name": "r²SCAN", "program": "dft", "known_error": "In our tests on 21 metals, its reflectance near 633 nm missed the measured one by 4 percentage points in the median, but by 19 to 28 in copper, TiN and AuAl₂, and in an earlier test by 38 in VN."}, "notes": ["The spectrum is that of independent particles, without local fields or spin–orbit coupling. The free electrons' damping isn't calculated, but taken as 0.1 eV. The transitions between bands are smeared by 0.1 eV, and their lifetimes, which would smooth peaks and dips, are left out.", "A reflectance is a flat surface's at normal incidence, and the colour is that of its mirror reflection in daylight. They and ε are means over polarisations. The film is free-standing and has that mean ε, and the sunlight is AM1.5G. The sphere is far smaller than the wavelength, and a value for a range is a mean over photon energy.", "The lowest plasmon is taken as the first energy at which ε₁ rises through zero with an ε₂ under 2, or under 5 if that zero is sharp. The strongest peak of energy loss can lie far higher."], "structure": {"cell": {"a": 5.247, "c": 7.48}, "sites": [["Sr", "4i", 0, 0.5, 0.2379], ["Rh", "1a", 0, 0, 0], ["Au", "1d", 0.5, 0.5, 0.5]], "relaxed_in": "r²SCAN", "starting_structure": "a calculated one from the Alexandria database"}, "values": {"unscreened_plasma_energy_of_free_electrons_eV": 1.77, "least_unscreened_plasma_energy_over_polarisations_eV": 1.64, "polarisation_of_plasmon_and_onset": "across c", "lowest_plasmon_eV": 7.92, "interband_onset_eV": null, "reflectance_percent": {"450 nm": 57, "550 nm": 58, "633 nm": 64, "650 nm": 64}, "permittivity_at_633_nm": {"ε1": -8.8, "ε2": 13}, "interband_ε2": {"0.5 eV": 38, "0.75 eV": 33, "1 eV": 26, "1.25 eV": 24, "1.5 eV": 25, "2 eV": 12, "3 eV": 3.4, "5 eV": 3.9}, "plasmonic_quality_−ε1/ε2_at_633_nm": 0.68, "colour_CIELAB": {"L*": 81, "a*": 3, "b*": 1, "C*": 4}, "sunlight_absorbed_by_an_opaque_piece_percent": 42, "daylight_through_a_10_nm_film_percent": 39, "width_of_hyperbolic_range_eV": 0.0, "absorption_of_a_small_sphere_in_water_um2_per_um3": {"400 to 700 nm": 41, "700 to 1350 nm": 5.6}, "mean_interband_ε2_from_800_to_2500_nm": 29}, "ground_state": {"method": "r²SCAN", "program": "dft", "energy_above_hull_meV_per_atom": 28, "magnetic_order": "none"}, "notes_on_the_results": {"notes": ["The free electrons' plasma energy is 1.77 eV (1.8 across c and 1.6 along c). The plasmon is given for light polarised across c, where the crystal conducts best. That polarisation's ε₁ first rises through zero at 0.25 eV, but with an ε₂ of 60 that is too damped to count as a plasmon. The lowest zero that is sharp, or has little loss, is the plasmon at 7.92 eV. By axis, the lowest plasmons are: 7.92 eV (a zero at 0.25 eV is too damped) across c and none under 8 eV (a zero at 0.18 eV is too damped) along c.", "Up to 8 eV, the mean ε₂ of the transitions between bands has a local peak of 6.5 at 5.5 eV. For light polarised across c, the ε₂ of the transitions between bands is already over 1 at 0.3 eV, the lowest energy that is looked at, so no onset is given. A clear window, in which it stays under 1 just above the plasmon, is looked for only where the plasmon lies under 5 eV.", "At 633 nm, depending on the polarisation, it reflects 62% across c and 67% along c, a contrast of 5 points.", "Between 0.5 and 5 eV, a small sphere of it in water absorbs with its most prominent peak at 3.10 eV, where its cross-section for each volume is 127 μm² per μm³ and ε is −3.1 + 1.8i. The sphere's plasmon needs ε₁ near −3.5 and a small ε₂.", "From 3.53 eV to 3.75 eV, ε₁ is negative for one polarisation and positive for another, and that is the widest of several such stretches. But to count as hyperbolic it has to be larger in size than ε₂ in both, and no such range is 0.05 eV wide. Within that stretch it comes nearest at 3.64 eV, where ε is −0.58 + 2.5i across c and 0.47 + 2.2i along c."]}, "run_times": {"this_property": ["r²SCAN single point with independent-particle optics (6 atoms, 294 k-points, 147-point k-mesh for the optics, 120 bands, k·p interpolation between the k-points): 49 s on 4 vCPUs (AMD EPYC)."]}}